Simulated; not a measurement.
{"series": "A metal's adatom takes a ligand from the terrace and desorbs (the metal and its face: Ru on Ru(10-10); the element that it takes: F; the atoms of that element that it already has: 1; its other ligands, which are O atoms: 0)", "what_changes": "the atoms of that element on the cell's terrace", "about": "These values are gathered from the members' own records, and the series may have further members that aren't given here. A pair of members is compared in the methods that have both. The methods disagree on it if two put it in opposite orders, each by more than any stated margin, and it's otherwise too close to tell if one is within that margin. Signs are counted likewise. A percentage is null where the mean size is within the margin. Agreement between methods doesn't show that they're right.", "quantities": [{"quantity": "the barrier to the ligand's uptake, from the lowest earlier minimum, in eV", "methods_and_checks": ["Plane-wave PAW DFT on slabs in the DFT code, with no zero-point terms. A learned potential proposed the structures, r²SCAN+rVV10 converged them, and any other method is a single point on those. This sort of step hasn't been checked against measurements. In a related check of 14 measured bonds of H, O, Cl and I atoms to metals, r²SCAN+rVV10 overbound by a mean 12% (28% in the four with a halogen), where RPBE erred by 5%. The methods' agreement is therefore also counted without them. Each member's path starts from just one arrangement. So a difference of several tenths of an eV, or as much as a barrier itself, may only reflect the side from which the ligand comes, or a missed path."], "members": [{"member": "1", "note": "Its own record lists a doubt. The barrier counts from before a move of 2.6 Å to the path's start, whose own saddle wasn't located. ", "r²SCAN+rVV10": 0.56, "rev-vdW-DF2": 0.64, "RPBE": 0.7}, {"member": "4", "note": "Its own record lists a doubt. The barrier counts from before a move of 2.6 Å to the path's start, whose own saddle wasn't located. ", "r²SCAN+rVV10": 0.34, "rev-vdW-DF2": 0.55, "RPBE": 0.6}], "agreement": {"margin": 0.03, "rev-vdW-DF2 against r²SCAN+rVV10": {"on_each_member's_sign": {"agree": 2, "disagree": 0}, "on_each_pair's_order": {"agree": 1, "disagree": 0}, "mean_difference": 0.145, "mean_absolute_difference_as_percent_of_the_mean_size": 32.2, "mean_absolute_difference_in_changes_between_members_as_percent_of_their_mean_size": 59.1}, "RPBE against r²SCAN+rVV10": {"on_each_member's_sign": {"agree": 2, "disagree": 0}, "on_each_pair's_order": {"agree": 1, "disagree": 0}, "mean_difference": 0.2, "mean_absolute_difference_as_percent_of_the_mean_size": 44.4, "mean_absolute_difference_in_changes_between_members_as_percent_of_their_mean_size": 54.5}}}, {"quantity": "the reaction energy of the ligand's uptake, to the lowest adsorbed product found, in eV", "methods_and_checks": ["Plane-wave PAW DFT on slabs in the DFT code, with no zero-point terms. A learned potential proposed the structures, r²SCAN+rVV10 converged them, and any other method is a single point on those. This sort of step hasn't been checked against measurements. In a related check of 14 measured bonds of H, O, Cl and I atoms to metals, r²SCAN+rVV10 overbound by a mean 12% (28% in the four with a halogen), where RPBE erred by 5%. The methods' agreement is therefore also counted without them."], "members": [{"member": "1", "note": "Its own record lists a doubt.", "r²SCAN+rVV10": 0.34, "rev-vdW-DF2": 0.46, "RPBE": 0.66}, {"member": "4", "note": "Its own record lists a doubt.", "r²SCAN+rVV10": 0.13, "rev-vdW-DF2": 0.28, "RPBE": 0.47}], "agreement": {"margin": 0.03, "rev-vdW-DF2 against r²SCAN+rVV10": {"on_each_member's_sign": {"agree": 2, "disagree": 0}, "on_each_pair's_order": {"agree": 1, "disagree": 0}, "mean_difference": 0.135, "mean_absolute_difference_as_percent_of_the_mean_size": 57.4, "mean_absolute_difference_in_changes_between_members_as_percent_of_their_mean_size": 14.3}, "RPBE against r²SCAN+rVV10": {"on_each_member's_sign": {"agree": 2, "disagree": 0}, "on_each_pair's_order": {"agree": 1, "disagree": 0}, "mean_difference": 0.33, "mean_absolute_difference_as_percent_of_the_mean_size": 140.4, "mean_absolute_difference_in_changes_between_members_as_percent_of_their_mean_size": 9.5}}}, {"quantity": "the desorption energy of the lowest adsorbed product found, in eV", "methods_and_checks": ["Plane-wave PAW DFT on slabs in the DFT code, with no zero-point terms. A learned potential proposed the structures, r²SCAN+rVV10 converged them, and any other method is a single point on those. This sort of step hasn't been checked against measurements. In a related check of 14 measured bonds of H, O, Cl and I atoms to metals, r²SCAN+rVV10 overbound by a mean 12% (28% in the four with a halogen), where RPBE erred by 5%. The methods' agreement is therefore also counted without them."], "members": [{"member": "1", "note": "Its own record lists a doubt.", "r²SCAN+rVV10": 4.6, "rev-vdW-DF2": 4.96, "RPBE": 3.58}, {"member": "4", "note": "Its own record lists a doubt.", "r²SCAN+rVV10": 4.35, "rev-vdW-DF2": 4.61, "RPBE": 3.19}], "agreement": {"margin": 0.03, "all methods but RPBE": {"on_each_member's_sign": {"agree": 2, "disagree": 0}, "on_each_pair's_order": {"agree": 1, "disagree": 0}}, "all methods": {"on_each_member's_sign": {"agree": 2, "disagree": 0}, "on_each_pair's_order": {"agree": 1, "disagree": 0}}, "rev-vdW-DF2 against r²SCAN+rVV10": {"on_each_member's_sign": {"agree": 2, "disagree": 0}, "on_each_pair's_order": {"agree": 1, "disagree": 0}, "mean_difference": 0.31, "mean_absolute_difference_as_percent_of_the_mean_size": 6.9, "mean_absolute_difference_in_changes_between_members_as_percent_of_their_mean_size": 40.0}, "RPBE against r²SCAN+rVV10": {"on_each_member's_sign": {"agree": 2, "disagree": 0}, "on_each_pair's_order": {"agree": 1, "disagree": 0}, "mean_difference": -1.09, "mean_absolute_difference_as_percent_of_the_mean_size": 24.4, "mean_absolute_difference_in_changes_between_members_as_percent_of_their_mean_size": 56.0}}}, {"quantity": "the reaction energy, to the product in the gas, in eV", "methods_and_checks": ["Plane-wave PAW DFT on slabs in the DFT code, with no zero-point terms. A learned potential proposed the structures, r²SCAN+rVV10 converged them, and any other method is a single point on those. This sort of step hasn't been checked against measurements. In a related check of 14 measured bonds of H, O, Cl and I atoms to metals, r²SCAN+rVV10 overbound by a mean 12% (28% in the four with a halogen), where RPBE erred by 5%. The methods' agreement is therefore also counted without them."], "members": [{"member": "1", "note": "Its own record lists a doubt.", "r²SCAN+rVV10": 4.94, "rev-vdW-DF2": 5.42, "RPBE": 4.24}, {"member": "4", "note": "Its own record lists a doubt.", "r²SCAN+rVV10": 4.49, "rev-vdW-DF2": 4.9, "RPBE": 3.65}], "agreement": {"margin": 0.03, "all methods but RPBE": {"on_each_member's_sign": {"agree": 2, "disagree": 0}, "on_each_pair's_order": {"agree": 1, "disagree": 0}}, "all methods": {"on_each_member's_sign": {"agree": 2, "disagree": 0}, "on_each_pair's_order": {"agree": 1, "disagree": 0}}, "rev-vdW-DF2 against r²SCAN+rVV10": {"on_each_member's_sign": {"agree": 2, "disagree": 0}, "on_each_pair's_order": {"agree": 1, "disagree": 0}, "mean_difference": 0.445, "mean_absolute_difference_as_percent_of_the_mean_size": 9.4, "mean_absolute_difference_in_changes_between_members_as_percent_of_their_mean_size": 15.6}, "RPBE against r²SCAN+rVV10": {"on_each_member's_sign": {"agree": 2, "disagree": 0}, "on_each_pair's_order": {"agree": 1, "disagree": 0}, "mean_difference": -0.77, "mean_absolute_difference_as_percent_of_the_mean_size": 16.3, "mean_absolute_difference_in_changes_between_members_as_percent_of_their_mean_size": 31.1}}}]}